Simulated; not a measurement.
{"property": "binding of a point defect to a dislocation", "host": "GaN", "host_structure": "wurtzite", "dislocation": "threading mixed (a+c) dislocation", "burgers_vector": "1/3⟨11-23⟩, 6.08 Å long", "line": "[0001]", "glide_plane": "{1-100}", "form": "a bonding from a further search, split or spread over 8 Å", "defect": "interstitial Cu", "series": ["Interstitials at the threading mixed (a+c) dislocation in GaN, by defect", "Interstitial Cu at the dislocations of GaN, by dislocation"], "definition": "The defect's energy in the perfect crystal less that at its best place found at the core, each over the same cell without it, so that a positive value means attraction. The defect is defined by the atoms added and removed, and may take any shape. The main value has the Fermi level at the middle of each method's own gap, and on each side the charge that HSE06 makes stable there, among those found. The cores' own bands keep their filling.", "cell": "A periodic cell of 672 atoms, 10.4 Å long along the line, has two straight dislocations of opposite sign. Each lies 17 Å from the nearest other, and the cell was strained to cancel its mean stress, except along the line. One dislocation takes the defect.", "method": "Plane-wave PAW DFT in our DFT code, at 0 K, with no vibrations or spin–orbit coupling. Every run has a cutoff of 330 eV (the middle of its fade, and below the program's default for many elements) and Gaussian smearing of 0.01 eV. r²SCAN relaxed the structures, at its own lattice. The values in HSE06 and a dielectric-dependent r²SCAN hybrid (18.4% exact exchange, which is 1/ε∞ in r²SCAN) are single points on those. Each supercell's energy follows our DFT code's search for lower electronic states, magnetic ones included. The reference is a perfect supercell of 672 atoms with the same length along the line. Forces are under 0.02 eV/Å, at the k-point (¼, ¼, ¼). Charged cells have Kumagai and Oba's correction, with r²SCAN's static permittivity (a mean of 9.9), and the two cells are aligned by the potential at the atoms farthest from the cores. A charge counts only where our own test finds its carriers bound to the defect, and not spread through the cell or along a core. A carrier that only a hybrid's own relaxation would trap is missed.", "search": "At the core the learned potential PET-MAD made 96 relaxations, from unlike hollows and other places and from random leaps. At each charge of the main search another learned potential relaxed 76 starts. In 376 more in all, the interstitial had changed places with a near atom. DFT relaxed 39 structures: the lowest of those, and at other charges its own lowest and some with a bond opened. The perfect crystal was searched likewise, with 6 in DFT.", "known_errors": "This kind of calculation missed its small check against measurements. In Si, r²SCAN binds neutral O 44% and neutral B 90% more strongly than measured, and neutral Au 53% more weakly, though measurements average over sites. A weaker check of sites, mostly against images of nitride alloys, passed with 9 of 10: in eight cases in GaN, AlN and diamond (four from one experiment) r²SCAN puts the solute on the observed side of the core, as its size alone would, and in GaN it picks the dislocation that gathers more Al, but not the one that gathers more Mg. Binding energies in other hosts, and the charge levels, are unchecked. In 15 repeats, a cell with 1.8 times the atoms changed r²SCAN's binding by 0.025 eV (3%) on average, and by up to 0.08 eV (20%) for a charged dopant in GaAs. In 5, a longer line changed it by 0.016 eV (1%) on average. In 29 random cases, two searches from different seeds, one twice as wide and neither with exchanges of atoms, gave main values within 0.05 eV in 25. For a vacancy and an interstitial in SiC they differed by 0.6 and 0.7 eV (19 and 66%). In 6 cases the energy at some charge differed by over 0.1 eV, so the other charges and the levels are less sure. On 67 bindings in 14 semiconductors, r²SCAN in VASP differed by 0.024 eV (2%) on average, and at most by 0.18 eV (43%), for Cu in InP. That leaves out five in which VASP ended in another spin state, and those in which it gave no value. In 58 tests of r²SCAN, PBEsol and RPBE on small cells, these settings gave forces within 0.5% of those at 600 eV with the default cores.", "doubts": ["Some of these results are doubtful; see the notes after them."], "charge": {"at_the_core": 1, "in_the_perfect_crystal": 1}, "binding_energy_eV": {"r²SCAN": 3.79, "HSE06": 3.44, "dielectric-dependent r²SCAN hybrid": 3.69}, "by_charge": {"+3": {"r²SCAN at the core": "leaves holes in a band", "r²SCAN in the perfect crystal": "leaves holes in a band"}, "+2": {"r²SCAN at the core": "3 N at 1.83–2.04 Å, 1.0 μB, but not stable while the clean core is neutral, so the core itself may hold these carriers", "r²SCAN in the perfect crystal": "not calculated"}, "+1": {"r²SCAN at the core": "3 N at 1.92–2.01 Å, 0.0 μB", "r²SCAN in the perfect crystal": "3 N + 6 Ga at 1.99–2.41 Å, 0.0 μB", "binding_eV": {"r²SCAN": 3.79, "HSE06": 3.44}}, "0": {"r²SCAN at the core": "3 N at 1.98–2.05 Å, 1.0 μB", "r²SCAN in the perfect crystal": "leaves electrons in a band"}, "−1": {"r²SCAN at the core": "2 N at 1.78–1.84 Å, 0.0 μB", "r²SCAN in the perfect crystal": "leaves electrons in a band"}, "−2": {"r²SCAN at the core": "2 N at 1.81–1.87 Å, 1.0 μB, but not stable while the clean core is neutral, so the core itself may hold these carriers", "r²SCAN in the perfect crystal": "not calculated"}, "−3": {"r²SCAN at the core": "2 N at 1.84–1.88 Å, 0.0 μB, but not stable while the clean core is neutral, so the core itself may hold these carriers", "r²SCAN in the perfect crystal": "not calculated"}}, "charge_levels": {"about": "Transitions between the charges that count, in eV above the perfect crystal's valence edge, so with no shallow, hydrogen-like ones. HSE06 has only the charges that r²SCAN makes stable, or nearly so, in or near its gap, at the core or in the crystal. The core's are given only within the window in which the clean core stays neutral, as judged by the clean array's bands and by opening or forming a bond to trap two carriers, with like trials of one.", "r²SCAN": {"crystal's_gap": 2.37, "in_the_perfect_crystal": "none found", "at_the_core": {"+1/0": 1.32, "0/−1": 1.56}}, "HSE06": {"crystal's_gap": 3.21, "in_the_perfect_crystal": "none found", "at_the_core": {"+1/0": 1.62, "0/−1": 2.16}}}, "by_place": {"about": "r²SCAN's binding at each unlike place that it relaxed, with the charge +1 there and in the perfect crystal.", "columns": ["x from the core's middle (Å)", "y", "the clean site's volume (% over the crystal's)", "nearest atoms", "binding (eV)"], "rows": [[1.1, -4.0, 9.5, "3 N at 1.92–2.01 Å", 3.79], [-0.3, -3.4, 11.7, "2 N at 1.79 Å", 3.78], [0.2, -2.7, 11.0, "3 N at 1.92–2.06 Å", 3.64], [-2.2, -2.6, 5.5, "2 N at 1.83–1.84 Å", 3.64], [-0.2, -2.7, 8.3, "3 N at 1.86–2.05 Å", 3.57], [0.2, -3.1, 11.8, "2 N at 1.89–1.92 Å", 3.45], [-0.4, -4.0, 10.9, "3 N + 1 Ga at 1.86–2.24 Å", 3.3]]}, "structures_in_r²SCAN": {"about": "Of the main states. Atoms are given in Å from the guest, with z along the line, and at the core y normal to {1-100}. The crystal's nearest neighbours are 1.95 Å apart. An interstitial's clean site is the six nearest atoms of the clean cell. A Löwdin charge depends on its basis, and suits only a comparison of the two places.", "clean_core": {"period_ang": 5.18, "in_5.18_ang_of_line": {"rings_of_3_4_5_or_7_atoms": {"4": 2}, "atoms_without_their_four_usual_neighbours": {"Ga bonded to 3 N": 2, "N bonded to 3 Ga": 2}}, "shortest_and_longest_bonds_ang": {"Ga–N": [1.84, 2.31]}, "least_and_greatest_bond_angle_deg": [81, 143]}, "at_the_core": {"ang_from_the_core's_middle": 4.1, "side": "away from the extra half-plane (stretched)", "clean_site's_Voronoi_volume_percent_over_the_crystal's": 9.5, "electron's_potential_energy_at_the_clean_site_over_the_far_atoms'_eV": -0.28, "nearest_atoms": "3 N at 1.92–2.01 Å", "host_atoms_that_moved_over_0.3_bonds": 6, "Lowdin_charge_e": 1.1, "moment_added_to_the_cell_muB": 0.0, "charge_correction_eV": 0.02, "atoms": ["Cu 0.00 0.00 0.00", "N 1.53 1.15 0.15", "N -0.61 -1.76 -0.73", "N -0.44 0.10 1.95", "Ga -1.00 1.16 -1.93", "Ga 1.60 1.13 -1.72", "Ga 0.97 -2.79 0.12", "Ga 2.92 -0.08 0.63", "Ga -0.63 -1.80 2.49", "Ga -2.35 0.87 1.89", "N 2.67 -1.85 -0.25", "Ga -0.78 -1.80 -2.72", "Ga 1.22 0.95 3.08", "Ga 1.64 2.90 0.97", "N -2.89 1.04 -1.61"]}, "in_the_perfect_crystal": {"nearest_atoms": "3 N + 6 Ga at 1.99–2.41 Å", "host_atoms_that_moved_over_0.3_bonds": 0, "Lowdin_charge_e": 0.98, "moment_added_to_the_cell_muB": 0.0, "charge_correction_eV": 0.05, "atoms": ["Cu 0.00 0.00 0.00", "N 0.00 -1.90 0.60", "N 1.64 0.95 0.60", "N -1.64 0.95 0.60", "Ga 1.70 -0.98 1.31", "Ga -1.70 -0.98 1.31", "Ga 0.00 1.97 1.31", "Ga 0.00 -1.92 -1.45", "Ga 1.66 0.96 -1.45", "Ga -1.66 0.96 -1.45", "N 1.60 -0.92 -2.02", "N -1.60 -0.92 -2.02", "N 0.00 1.85 -2.02"]}}, "notes_on_the_results": {"doubts": ["Atoms over two bonds from the defect moved by up to 0.9 Å, so the core has shifted or been rebuilt, and the value holds for one defect in each 10 Å of line."]}, "run_times": ["r²SCAN relaxation of the host alone in the dipole's cell, with a search for lower electronic states, in our DFT code (672 atoms): 1,044 s on 32 vCPUs (AMD EPYC).", "a search of a defect's sites and shapes, with the learned potential PET-MAD, 2 runs (672 atoms): 449 to 804 s each on 16 vCPUs (AMD EPYC).", "r²SCAN relaxation of the defect in the dipole's cell, with a search for lower electronic states, in our DFT code, 17 runs (673 atoms): 1,461 to 6,120 s each on 32 vCPUs (AMD EPYC, Intel Xeon).", "relaxations with a learned potential, and not DFT, 18 runs (673 atoms): 9 to 39 s each on one shared H100.", "r²SCAN relaxation of the defect in the dipole's cell, with a search for lower electronic states, in our DFT code, 22 runs (673 atoms): 54 to 202 s each on one H100.", "r²SCAN relaxation of the host after the guest has left, in the dipole's cell, with a search for lower electronic states, in our DFT code, 10 runs (672 atoms): 45 to 70 s each on one H100.", "HSE06 single point of the defect in the dipole's cell, with a search for lower electronic states, in our DFT code, 6 runs (673 atoms): 103 to 234 s each on one H100.", "HSE06 single point of the host alone in the dipole's cell, with a search for lower electronic states, in our DFT code (672 atoms): 86 s on one H100.", "r²SCAN relaxation of carriers that the clean core traps, in the dipole's cell, with a search for lower electronic states, in our DFT code, 10 runs (672 atoms): 954 to 6,471 s each on 32 vCPUs (AMD EPYC, Intel Xeon).", "r²SCAN relaxation of the host after the guest has left, in the dipole's cell, with a search for lower electronic states, in our DFT code (672 atoms): 1,127 s on 32 vCPUs (AMD EPYC).", "HSE06 single point of carriers that the clean core traps, in the dipole's cell, with a search for lower electronic states, in our DFT code, which lacked memory, which ended unfinished: 1,293 s on 60 vCPUs (Intel Xeon).", "HSE06 single point of carriers that the clean core traps, in the dipole's cell, with a search for lower electronic states, in our DFT code (672 atoms): 4,823 s on 32 vCPUs (Intel Xeon).", "dielectric-dependent r²SCAN hybrid single point of the defect in the dipole's cell, with a search for lower electronic states, in our DFT code (673 atoms): 869 s on one H100.", "dielectric-dependent r²SCAN hybrid single point of the host alone in the dipole's cell, with a search for lower electronic states, in our DFT code (672 atoms): 103 s on one H200.", "r²SCAN relaxation of the host alone in the perfect supercell, with a search for lower electronic states, in our DFT code (672 atoms): 531 s on 32 vCPUs (AMD EPYC).", "r²SCAN relaxation of the defect in the perfect supercell, with a search for lower electronic states, in our DFT code, 6 runs (673 atoms): 1,028 to 2,103 s each on 32 vCPUs (AMD EPYC, Intel Xeon).", "HSE06 single point of the defect in the perfect supercell, with a search for lower electronic states, in our DFT code (673 atoms): 80 s on one H200.", "HSE06 single point of the host alone in the perfect supercell, with a search for lower electronic states, in our DFT code (672 atoms): 81 s on one H100.", "dielectric-dependent r²SCAN hybrid single point of the defect in the perfect supercell, with a search for lower electronic states, in our DFT code (673 atoms): 114 s on one H200.", "dielectric-dependent r²SCAN hybrid single point of the host alone in the perfect supercell, with a search for lower electronic states, in our DFT code (672 atoms): 99 s on one H200."]}